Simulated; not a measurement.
{"formula": "Y", "space_group": "Fm-3m", "property": "plasma frequency and Fermi velocity", "method": {"name": "r²SCAN", "program": "The DFT code and BoltzTraP2 26.3.1", "known_error": "In our tests on 28 metals, its plasma frequencies missed the measured ones by 13% in the median and were mostly too high, most of all in the magnets Fe and FeSn, at 1.7 and 2.6 times the measured."}, "notes": ["BoltzTraP2 interpolated the bands from 455 irreducible k-points. The sums over the Fermi surface are at 300 K, without spin–orbit coupling. The plasma frequency is Drude's, unscreened. All electrons are taken to have one mean free path λ, which isn't calculated. Correlations that make electrons heavier are left out.", "The remaining notes are on the crystal's structure and ground state.", "A real form can lie above another if it is made at high pressure or temperature. DFT can also misrank two forms, as r²SCAN puts rutile above anatase, and hcp Co above bcc."], "structure": {"cell": {"a": 5.1}, "sites": [["Y", "4a", 0, 0, 0]], "relaxed_in": "r²SCAN", "starting_structure": "a calculated one from the Open Quantum Materials Database"}, "values": {"plasma_frequency_eV": 4.14, "rms_fermi_velocity_1e5_m_per_s": 3.63, "resistivity_times_mean_free_path_1e-16_ohm_m2": 10.6}, "ground_state": {"method": "r²SCAN", "program": "dft", "energy_above_hull_meV_per_atom": 87, "magnetic_order": "none"}, "notes_on_the_results": {"notes": ["On their own k-mesh, these sums have 1.65 states per eV and atom at the Fermi level.", "The remaining notes are on the crystal's structure and ground state.", "Another structure of this formula, a measured one (COD 9010984) in space group P6_3/mmc, lies 87 meV per atom below the crystal."]}, "run_times": {"this_property": ["r²SCAN single point with band energies, 5 runs (1 atom, 11×11×11 k-mesh): from 4 s (bands at 195 k-points) to 8 s (bands at 320 k-points) on 4 vCPUs (Intel Xeon), summing to 30 s.", "BoltzTraP2, band interpolation and Boltzmann transport, 3 runs (1 atom, 2 bands): from 4 s (84 irreducible k-points) to 7 s (455 irreducible k-points) on 4 vCPUs (AMD EPYC), summing to 16 s.", "Together these used 3.1 vCPU-minutes."]}}